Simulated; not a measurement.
{"material": "ZnO with Li on 4.17% of the cation sites and Y on 4.17% of the cation sites, stress-free", "series": ["ZnO with 2 Li on cation sites and 2 X on cation sites, in a cell of 48 formula units, stress-free: the element X changes", "ZnO with n Li on cation sites and n Y on cation sites, in a cell of 48 formula units, stress-free: the number n changes"], "method": "Plane-wave PAW DFT in our DFT code, with static nuclei, in a neutral periodic cell of 48 formula units, Zn44Li2Y2O48. Structures were searched with the learned potential PET-MAD, which also proposed the steps, and relaxed on r²SCAN+rVV10's forces at the k-point (¼, ¼, ¼). Values in r²SCAN, PBEsol and LDA are each relaxed again in that functional, on its own lattice, and HSE06's are single points on the r²SCAN+rVV10 structures. Energies, gaps and charges are taken on four k-points that include Γ, after a search for lower electronic states, which also tries spin in the main method, and in the others if the gap is narrow. A gap is between the last filled and the first empty level there, a defect's included. The smooth cutoff is centred at 570 eV, or 510 eV in HSE06. The cell's size and c/a are free, and it keeps its hexagonal or cubic shape. The cations are in one fixed quasi-random arrangement. Coordinations are Hoppe's effective ones, with their weighted bond lengths. The layered structure is the wurtzite's own cell, relaxed with each column's mean buckling held at zero, so it needn't be a minimum. Rock salt and zinc blende have a quasi-random arrangement of their own. Two cells' levels are lined up by the mean electrostatic potential at their O atoms. There is no vibrational, surface or interface energy.", "known_errors": ["The checks against measurements give mean differences, for r²SCAN+rVV10 unless another method is named. Our marks were set beforehand. A value's is in brackets, and changes between compositions or stresses have to be within 50% of their size, with 80% going the right way.", "The lattice constant a, against AlScN and GaScN films: 0.8% off on 13 values (mark 1%); the changes are 31% off; 9 of 9 go the right way. This met our marks.", "The ratio c/a, against AlScN, AlBN, GaScN and ZnMgO films: 0.9% off on 20 values (mark 1.5%); the changes are 33% off; 12 of 12 go the right way. This met our marks.", "The HSE06 gap, against AlScN, AlBN, AlYN and ZnMgO films: 12% off on 13 values (mark 10%); the changes are 39% off; 7 of 8 go the right way. This missed our marks.", "The dopant's share past which rock salt is lower than wurtzite, against where it first appears in films: 33% off on 4 values (mark 25%). This missed our marks. It's 49% against 35 to 40% in AlScN, 37% against 58% in ZnMgO, and 19% against 30% in AlCrN.", "Other dopants weren't checked, nor the effects of vacancies or strain.", "VASP's r²SCAN+rVV10 differs by 1% on 7 energies (of 339 meV per formula unit on average).", "In undoped crystals, on 33 energies (of 350 meV per formula unit on average), the differences from the RPA are 3% for r²SCAN+rVV10, 5% for r²SCAN, 9% for PBEsol, 6% for LDA and 4% for HSE06.", "A doped cell's stress-free phases are searched twice, the second time harder. So a lower form may remain.", "Another quasi-random arrangement of the dopants changed 36 energies between phases by 5% on average, and 27 meV per formula unit at most."], "energy_over_the_wurtzite_phase_meV_per_formula_unit": {"layered hexagonal (held flat)": {"r²SCAN+rVV10": 86.8, "r²SCAN": 96.7, "PBEsol": 98.2, "LDA": 99.7, "HSE06": 106.5, "methods_agree_on_the_sign": "yes"}, "rock salt": {"r²SCAN+rVV10": 111.6, "r²SCAN": 163.3, "PBEsol": 176.7, "LDA": 165.8, "HSE06": 216.8, "methods_agree_on_the_sign": "yes"}, "zinc blende": {"r²SCAN+rVV10": 30.7, "r²SCAN": 30.9, "PBEsol": 25.7, "LDA": 25.5, "HSE06": 36.2, "methods_agree_on_the_sign": "yes"}}, "lowest_of_these": {"r²SCAN+rVV10": "wurtzite", "r²SCAN": "wurtzite", "PBEsol": "wurtzite", "LDA": "wurtzite", "HSE06": "wurtzite"}, "changes": {"from": "ZnO, stress-free", "the layered hexagonal (held flat) phase's energy over the wurtzite phase's, in meV per formula unit": {"r²SCAN+rVV10": -20.8, "r²SCAN": -22.1, "PBEsol": -23.5, "LDA": -24.7, "HSE06": -24.7, "methods_agree_on_the_sign": "yes"}, "the rock salt phase's energy over the wurtzite phase's, in meV per formula unit": {"r²SCAN+rVV10": -40.1, "r²SCAN": -42.6, "PBEsol": -47.5, "LDA": -50.9, "HSE06": -46.6, "methods_agree_on_the_sign": "yes"}, "the zinc blende phase's energy over the wurtzite phase's, in meV per formula unit": {"r²SCAN+rVV10": 13.3, "r²SCAN": 12.9, "PBEsol": 11.7, "LDA": 12.3, "HSE06": 13.3, "methods_agree_on_the_sign": "yes"}, "the wurtzite phase's gap, in eV": {"r²SCAN+rVV10": 0.15, "r²SCAN": 0.14, "PBEsol": 0.17, "LDA": 0.16, "HSE06": 0.11, "methods_agree_on_the_sign": "yes"}, "the wurtzite phase's last filled and first empty levels, in eV": {"HSE06": [-0.03, 0.08]}}, "phases": {"wurtzite": {"search": "PET-MAD relaxed 51 starts, of which 51 kept this phase, and r²SCAN+rVV10 refined 2.", "r²SCAN+rVV10": {"a_A": 3.248, "c_A": 5.183, "c_over_a": 1.596, "mean_u": 0.3827, "least_and_most_buckling_of_a_column_A": [0.48, 0.63], "volume_per_cation_site_A3": 23.68, "by_element": {"Zn": {"coordination": 4.0, "bond_A": 1.967, "bader_charge_e": 1.28}, "Li": {"coordination": 4.0, "bond_A": 1.977, "bader_charge_e": 0.89}, "Y": {"coordination": 4.0, "bond_A": 2.135, "bader_charge_e": 2.15}, "O": {"coordination": 4.0, "bond_A": 1.974, "bader_charge_e": -1.3}}}, "r²SCAN": {"a_A": 3.259, "c_A": 5.201}, "PBEsol": {"a_A": 3.251, "c_A": 5.204}, "LDA": {"a_A": 3.209, "c_A": 5.143}, "gap_eV": {"r²SCAN+rVV10": 1.36, "r²SCAN": 1.4, "PBEsol": 0.89, "LDA": 0.97, "HSE06": 2.68}}, "layered hexagonal (held flat)": {"r²SCAN+rVV10": {"a_A": 3.43, "c_A": 4.471, "c_over_a": 1.304, "mean_u": 0.5, "least_and_most_buckling_of_a_column_A": [0.0, 0.0], "volume_per_cation_site_A3": 22.77, "by_element": {"Zn": {"coordination": 4.3, "bond_A": 2.022, "bader_charge_e": 1.3}, "Li": {"coordination": 4.1, "bond_A": 2.045, "bader_charge_e": 0.9}, "Y": {"coordination": 4.8, "bond_A": 2.169, "bader_charge_e": 2.16}, "O": {"coordination": 4.4, "bond_A": 2.029, "bader_charge_e": -1.32}}}, "r²SCAN": {"a_A": 3.436, "c_A": 4.498}, "PBEsol": {"a_A": 3.428, "c_A": 4.505}, "LDA": {"a_A": 3.39, "c_A": 4.438}, "gap_eV": {"r²SCAN+rVV10": 1.44, "r²SCAN": 1.5, "PBEsol": 0.98, "LDA": 1.07, "HSE06": 2.7}, "last_filled_and_first_empty_levels'_shifts_from_the_wurtzite_phase_eV": {"HSE06": [0.0, 0.03]}}, "rock salt": {"search": "PET-MAD relaxed 51 starts, of which 51 kept this phase, and r²SCAN+rVV10 refined 2.", "r²SCAN+rVV10": {"a_A": 4.279, "volume_per_cation_site_A3": 19.59, "by_element": {"Zn": {"coordination": 5.9, "bond_A": 2.127, "bader_charge_e": 1.33}, "Y": {"coordination": 6.0, "bond_A": 2.226, "bader_charge_e": 2.17}, "Li": {"coordination": 5.6, "bond_A": 2.176, "bader_charge_e": 0.9}, "O": {"coordination": 5.9, "bond_A": 2.134, "bader_charge_e": -1.35}}}, "r²SCAN": {"a_A": 4.292}, "PBEsol": {"a_A": 4.288}, "LDA": {"a_A": 4.236}, "gap_eV": {"r²SCAN+rVV10": 1.78, "r²SCAN": 1.78, "PBEsol": 1.1, "LDA": 1.31, "HSE06": 2.97}, "last_filled_and_first_empty_levels'_shifts_from_the_wurtzite_phase_eV": {"HSE06": [-0.01, 0.28]}}, "zinc blende": {"search": "PET-MAD relaxed 51 starts, of which 51 kept this phase, and r²SCAN+rVV10 refined 2.", "r²SCAN+rVV10": {"a_A": 4.559, "volume_per_cation_site_A3": 23.7, "by_element": {"Zn": {"coordination": 4.0, "bond_A": 1.966, "bader_charge_e": 1.27}, "Y": {"coordination": 4.0, "bond_A": 2.131, "bader_charge_e": 2.13}, "Li": {"coordination": 3.9, "bond_A": 1.961, "bader_charge_e": 0.89}, "O": {"coordination": 4.0, "bond_A": 1.972, "bader_charge_e": -1.29}}}, "r²SCAN": {"a_A": 4.574}, "PBEsol": {"a_A": 4.568}, "LDA": {"a_A": 4.51}, "gap_eV": {"r²SCAN+rVV10": 1.17, "r²SCAN": 1.21, "PBEsol": 0.72, "LDA": 0.8, "HSE06": 2.4}, "last_filled_and_first_empty_levels'_shifts_from_the_wurtzite_phase_eV": {"HSE06": [0.12, -0.15]}}}, "r²SCAN+rVV10_structure_of_the_wurtzite_phase": {"cell_A": [[9.745, 0.0, 0.0], [0.0, 11.253, 0.0], [0.0, 0.0, 10.367]], "fractional_positions": {"Zn": "0.0020 0.0012 0.9973; 0.1678 0.2479 0.9972; 0.0023 0.1661 0.2494; 0.1604 0.4136 0.2433; 0.0017 0.9981 0.4999; 0.1642 0.2399 0.5007; 0.0003 0.1665 0.7481; 0.1673 0.4153 0.7586; 0.9981 0.5011 0.0009; 0.1645 0.7530 0.9988; 0.0068 0.6678 0.2551; 0.1680 0.9206 0.2533; 0.9943 0.4988 0.5039; 0.1654 0.7606 0.5022; 0.0019 0.6660 0.7493; 0.1706 0.9200 0.7453; 0.3316 0.0022 0.9954; 0.4980 0.2481 0.9929; 0.3314 0.1655 0.2536; 0.5035 0.4030 0.2415; 0.5040 0.2398 0.5032; 0.3364 0.1670 0.7423; 0.3351 0.4987 0.0053; 0.4940 0.7565 0.9918; 0.3264 0.6731 0.2466; 0.4933 0.9268 0.2546; 0.4996 0.7619 0.5103; 0.3321 0.6659 0.7566; 0.4966 0.9233 0.7452; 0.6660 0.0010 0.9986; 0.8337 0.2478 0.9978; 0.6673 0.1630 0.2474; 0.8369 0.4082 0.2511; 0.6663 0.9988 0.4997; 0.8329 0.2480 0.5001; 0.6633 0.1700 0.7477; 0.8322 0.4154 0.7501; 0.6648 0.4919 0.9883; 0.8400 0.7547 0.9936; 0.8388 0.9241 0.2517; 0.6722 0.4951 0.5154; 0.8348 0.7505 0.5093; 0.6654 0.6648 0.7586; 0.8328 0.9196 0.7495", "Li": "0.3332 0.0032 0.4998; 0.4999 0.4140 0.7600", "Y": "0.3361 0.4945 0.4961; 0.6660 0.6668 0.2426", "O": "0.0026 0.0020 0.1876; 0.1666 0.2495 0.1878; 0.9966 0.1639 0.4392; 0.1511 0.4087 0.4355; 0.9995 0.9999 0.6904; 0.1654 0.2523 0.6907; 0.0005 0.1670 0.9386; 0.1662 0.4179 0.9490; 0.9962 0.5028 0.1925; 0.1640 0.7538 0.1894; 0.0007 0.6661 0.4454; 0.1661 0.9201 0.4397; 0.0014 0.4990 0.6933; 0.1676 0.7498 0.6920; 0.0012 0.6660 0.9400; 0.1661 0.9167 0.9376; 0.3301 0.0026 0.1855; 0.4997 0.2406 0.1853; 0.3338 0.1722 0.4399; 0.5196 0.4083 0.4330; 0.3325 0.0017 0.6878; 0.5005 0.2531 0.6897; 0.3315 0.1668 0.9354; 0.4956 0.4153 0.9476; 0.3353 0.5005 0.2063; 0.4865 0.7602 0.1850; 0.3351 0.6782 0.4390; 0.5021 0.9188 0.4404; 0.3311 0.5007 0.6999; 0.4999 0.7502 0.6994; 0.3306 0.6655 0.9471; 0.4998 0.9204 0.9374; 0.6674 0.9957 0.1896; 0.8346 0.2457 0.1888; 0.6708 0.1636 0.4371; 0.8324 0.4158 0.4407; 0.6678 0.0015 0.6902; 0.8338 0.2500 0.6899; 0.6675 0.1664 0.9392; 0.8362 0.4149 0.9409; 0.6697 0.4857 0.1840; 0.8481 0.7575 0.1874; 0.6644 0.6649 0.4515; 0.8335 0.9130 0.4413; 0.6663 0.5011 0.7008; 0.8320 0.7497 0.6983; 0.6668 0.6676 0.9573; 0.8337 0.9194 0.9401"}}, "run_times": ["one phase's search with PET-MAD, and its r²SCAN+rVV10 relaxations in our DFT code, 6 runs (96 atoms): 92 to 206 s each on 8 vCPUs (AMD EPYC 9755, Intel Xeon, Intel Xeon 6975P-C).", "one route's r²SCAN+rVV10 relaxations and elastic bands in our DFT code, with starts and steps from PET-MAD (96 atoms): 564 s on 8 vCPUs (AMD EPYC 9755).", "r²SCAN+rVV10 single points in our DFT code, with a search for lower electronic states and Bader charges (96 atoms): 1,148 s on 8 vCPUs (AMD EPYC 9755).", "the phases, bands and saddle relaxed again in r²SCAN, in our DFT code, with steps from PET-MAD (96 atoms): 447 s on 8 vCPUs (AMD EPYC 9755).", "r²SCAN single points in our DFT code, with a search for lower electronic states (96 atoms): 555 s on 8 vCPUs (AMD EPYC 9755).", "the phases, bands and saddle relaxed again in PBEsol, in our DFT code, with steps from PET-MAD (96 atoms): 712 s on 8 vCPUs (AMD EPYC 9755).", "PBEsol single points in our DFT code, with a search for lower electronic states (96 atoms): 95 s on 8 vCPUs (AMD EPYC 9755).", "the phases, bands and saddle relaxed again in LDA, in our DFT code, with steps from PET-MAD (96 atoms): 402 s on 8 vCPUs (AMD EPYC 9755).", "LDA single points in our DFT code, with a search for lower electronic states (96 atoms): 110 s on 8 vCPUs (AMD EPYC 9755).", "HSE06 single points in our DFT code, with a search for lower electronic states (96 atoms): 44 s on one H100."]}